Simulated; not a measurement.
{"formula": "Sr3GeO5", "space_group": "P4/ncc", "property": "point defect", "of": {"defect": "Ni on Ge's site"}, "method": {"name": "HSE06 supercell at one k-point, with the atoms held where r²SCAN left them after a search in PBEsol, and corrected for its size", "program": "VASP 6.6.1, with our DFT code for the band gap and the permittivities, and pydefect 0.10.1 for the correction", "known_error": "Twelve levels of V to Ni in five semiconductors, none an oxide or halide, lay 0.2 eV too near the valence band on average and up to 0.75."}, "notes": ["Charges from +2 to −4 were calculated, in a supercell of 72 atoms whose images lie 10.0 Å apart. There, at one mean-value k-point, away from Γ, VASP relaxed 36 defect structures with PBEsol, and then, with r²SCAN, the best at each charge that the defect held. A relaxation stops, often at its first step in the second functional, once it is predicted to gain under 4 meV more in the first or 8 meV in the second, and that gain is counted. One that runs out of steps may have up to 50 meV left. The size correction (after Kumagai and Oba) uses a static permittivity of 11.0 to 14.0 by axis.", "The remaining notes are on the crystal's structure and ground state.", "The gap in r²SCAN is typically 20 to 30% too narrow, by our tests."], "caution": "Some of these results are doubtful; see the notes after them.", "values": {"stable_charges": null, "transition_levels": null}, "structure": {"origin_choice": 2, "cell": {"a": 7.074, "c": 11.116}, "sites": [["Sr", "4c", 0.25, 0.25, 0.0114], ["Sr", "8f", 0.0558, 0.9442, 0.25], ["Ge", "4b", 0.75, 0.25, 0], ["O", "4c", 0.25, 0.25, 0.2921], ["O", "16g", 0.0755, 0.663, 0.4023]], "relaxed_in": "r²SCAN", "starting_structure": "a calculated one from the Alexandria database"}, "ground_state": {"method": "r²SCAN", "program": "our DFT code", "energy_above_hull_meV_per_atom": 6, "magnetic_order": "none"}, "notes_on_the_results": {"notes": ["VASP then ran HSE06 on six of the defect's structures and on the perfect cell, with the atoms held. Those are the states that were stable in r²SCAN or might become so, with any other spin that lay lowest in PBEsol but that neither of the two could hold, and the hybrid hasn't tested any other charge. The valence-band top is the perfect cell's highest level, moved by r²SCAN's step from its k-point to the true top, and the gap of 4.6 eV is HSE06's by our DFT code.", "Its levels in HSE06 aren't settled, since not every run finished soundly.", "Counting from the valence-band top, the study from r²SCAN's energies, in the same gap, has (+1/0) at 0.51 eV; (0/−1) at 1.13 eV; (−1/−2) at 3.02 eV; (−2/−3) at 4.62 eV. Not all of that study's levels are settled.", "These further numbers aren't settled. By HSE06's own states, at 0, −1, −2 and −3, (0/−1) lies 0.55 eV above the valence-band top, and (−1/−2) lies 1.95 eV below the conduction-band bottom."]}, "run_times": {"this_property": ["Our DFT code, r²SCAN single point (36 atoms, 16 k-points): 12 s on 4 vCPUs (Intel Xeon).", "Our DFT code, HSE06 single point with band energies (36 atoms, 18 k-points, bands at 1 k-point): 2.5 min on 16 vCPUs (Intel Xeon).", "Our DFT code, r²SCAN single point with band energies (36 atoms, 32 k-points, bands at 4 k-points): 21 s on 4 vCPUs (Intel Xeon).", "Our DFT code, r²SCAN DFPT Γ-point phonons, permittivity and Born charges with their ground state (36 atoms, 16 k-points, further k-points of its own for the field's response): 1.8 min on 16 vCPUs (AMD EPYC).", "pydefect, finite-size charge corrections, 42 runs: 1 to 3 s each on 4 vCPUs, summing to 86 s.", "Its runs, timed or not, include those on the perfect crystal, and the semilocal search for the defect's structures."]}}